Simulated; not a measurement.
{"formula": "LaGe3", "space_group": "R-3m", "property": "electric field gradients and quadrupole couplings", "method": {"name": "r²SCAN", "program": "dft", "known_error": "In our tests on 74 crystals, 83 quadrupole couplings of various elements lay typically 10% from the measured ones, and within 25% four times in five, though small ones can be far off."}, "notes": ["The gradients are for atoms at rest. Vzz is the tensor's principal value of largest size. A coupling is the size of eQVzz/h, for the isotope's tabulated quadrupole moment Q (Stone, IAEA, INDC(NDS)-0833, 2021). A site's number counts its element's sites in the structure's order."], "caution": "Some of these results are doubtful; see the notes after them.", "structure": {"cell": {"a": 6.425, "c": 22.12}, "sites": [["La", "3a", 0, 0, 0], ["La", "6c", 0, 0, 0.2167], ["Ge", "9e", 0.5, 0, 0], ["Ge", "18h", 0.1361, 0.8639, 0.5575]], "relaxed_in": "r²SCAN", "starting_structure": "a calculated one from the Open Quantum Materials Database"}, "values": {"sites": {"La1": {"Vzz_1e21_V_per_m2": 8.53, "asymmetry": 0.0, "Vzz_axis": "along c", "isotope": "139La", "quadrupole_coupling_size_MHz": 42.5, "highest_NQR_line_MHz": 9.11}, "La2": {"Vzz_1e21_V_per_m2": 0.25, "asymmetry": 0.0, "Vzz_axis": "along c", "isotope": "139La", "quadrupole_coupling_size_MHz": 1.25, "highest_NQR_line_MHz": 0.267}, "Ge1": {"Vzz_1e21_V_per_m2": 13.3, "asymmetry": 0.16, "isotope": "73Ge", "quadrupole_coupling_size_MHz": 62.9, "highest_NQR_line_MHz": 10.5}, "Ge2": {"Vzz_1e21_V_per_m2": 5.99, "asymmetry": 0.58, "isotope": "73Ge", "quadrupole_coupling_size_MHz": 28.4, "highest_NQR_line_MHz": 4.6}}}, "ground_state": {"method": "r²SCAN", "program": "dft", "energy_above_hull_meV_per_atom": 101, "magnetic_order": "none"}, "notes_on_the_results": {"notes": ["At La2, a coarser mesh of k-points changes the gradient by 16%.", "At Ge1 and Ge2, a coarser mesh of k-points may change the gradient by up to a quarter, or by 0.04 × 10²¹ V/m² where it is small.", "The remaining notes are on the crystal's structure and ground state.", "Another structure of this formula, one built by analogy in space group Cmcm, lies 22 meV per atom below the crystal."]}, "run_times": {"this_property": ["r²SCAN single point with electric field gradients (12 atoms, 700 k-points): 13 s on 16 vCPUs (AMD EPYC).", "r²SCAN single point with electric field gradients (12 atoms, 432 k-points): 23 s on 4 vCPUs (AMD EPYC).", "Together these used 5.0 vCPU-minutes."]}}